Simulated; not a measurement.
{"formula": "Na2LaBiS4", "space_group": "P2/m", "property": "effective masses", "method": {"name": "r²SCAN+rVV10 without spin–orbit coupling or phonons, as the bare bands' conductivity masses, averaged over each edge's carriers at 300 K", "program": "The DFT code and BoltzTraP2 26.3.1", "known_error": "Without spin–orbit coupling, masses in compounds of Tl, Pb, Bi, Po or At can be far off, and in our tests on two lead chalcogenides were about four times the measured ones or more."}, "notes": ["A carrier's mass is the harmonic mean over directions.", "The distance to the next band is the least at one k-point, among the states within 0.1 eV of the edge.", "Spin–orbit coupling on its heavy atoms can change the masses markedly.", "Coordinates of k are in the reciprocal axes of the conventional cell.", "The remaining notes are on the crystal's structure and ground state.", "Without spin–orbit coupling, the gap in r²SCAN+rVV10 of a compound of Pb, Bi or Po can be far wider than the real one, as it is in PbTe and Bi₂Te₃.", "With spin–orbit coupling a gap in r²SCAN+rVV10 is usually too narrow, so it needn't be nearer the real one than the gap without."], "structure": {"cell": {"a": 7.03, "b": 4.12, "c": 7.127, "beta": 109.74}, "sites": [["Na", "1a", 0, 0, 0], ["Na", "1f", 0, 0.5, 0.5], ["La", "1e", 0.5, 0.5, 0], ["Bi", "1g", 0.5, 0, 0.5], ["S", "2m", 0.2597, 0, 0.7484], ["S", "2n", 0.2594, 0.5, 0.2576]], "relaxed_in": "r²SCAN+rVV10", "starting_structure": "a calculated one from the Alexandria database"}, "values": {"electron_mass_mₑ": 0.44, "electron_masses_by_direction_mₑ": {"along b": 0.21, "at 2° from c": 0.61, "at 2° from the normal to the bc plane": 2.3}, "electron_density_of_states_mass_mₑ": 0.74, "effective_density_of_conduction_states_at_300_K_per_cm3": 1.6e+19, "conduction_bottom_at": "zone-boundary point k = (0.5, 0, 0)", "distance_to_the_next_conduction_band_eV": 0.52, "hole_mass_mₑ": 0.64, "hole_masses_by_direction_mₑ": {"at 12° from c": 0.3, "at 12° from the normal to the bc plane": 1.2, "along b": 1.8}, "hole_density_of_states_mass_mₑ": 0.83, "effective_density_of_valence_states_at_300_K_per_cm3": 1.9e+19, "valence_top_at": "zone-boundary point k = (0, 0.5, 0)", "distance_to_the_next_valence_band_eV": 0.69}, "ground_state": {"method": "r²SCAN+rVV10", "program": "dft", "energy_above_hull_meV_per_atom": 0, "magnetic_order": "none"}, "run_times": {"this_property": ["r²SCAN+rVV10 single point with band energies, 2 runs (8 atoms, 54 k-points): 10 s (bands at 14 k-points) and 19 s (bands at 78 k-points) on 4 vCPUs (Intel Xeon).", "r²SCAN+rVV10 single point with band energies, 4 runs (8 atoms, 54 k-points): from 9 s (bands at 286 k-points) to 21 s (bands at 320 k-points) on 16 vCPUs (Intel Xeon), summing to 49 s.", "BoltzTraP2, band interpolation and Boltzmann transport (8 atoms, 2 bands, 596 irreducible k-points): 27 s on 4 vCPUs (AMD EPYC).", "Together these used 17 vCPU-minutes."]}}